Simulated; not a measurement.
{"formula": "Ca4LaO(BO3)3", "space_group": "Cm", "property": "relaxed structure and ground state", "method": {"name": "vdW-DF-cx", "program": "VASP 6.6.1", "in_general": "The crystal is relaxed with density functional theory in VASP, a plane-wave PAW code, using vdW-DF-cx, a nonlocal van der Waals functional, with spin. DFT starts from a learned potential's guess (PET-MAD or PET-OMat) where that lies near the starting structure, and from the starting structure too where the guess goes far. A few collinear magnetic orders are tried wherever a moment survives, and the relaxation keeps the starting symmetry unless such an order lowers it. All this is at 0 K, for perfectly ordered crystals, without zero-point energy, spin–orbit coupling or a Hubbard U. VASP gives the energies, forces and stresses, and our own optimiser moves the atoms and the cell, with the stress corrected for the finite cutoff."}, "structure": {"cell": {"a": 8.122, "b": 16.017, "c": 3.614, "beta": 101.35}, "sites": [["Ca", "4b", 0, 0.1141, 0], ["Ca", "4b", 0.1285, 0.3178, 0.3365], ["La", "2a", 0.3531, 0, 0.6631], ["B", "2a", 0.7399, 0, 0.3756], ["B", "4b", 0.314, 0.1952, 0.7591], ["O", "2a", 0.1728, 0, 0.0804], ["O", "2a", 0.5656, 0, 0.274], ["O", "4b", 0.1595, 0.1684, 0.5588], ["O", "4b", 0.3243, 0.2702, 0.9524], ["O", "4b", 0.3254, 0.4246, 0.4257], ["O", "4b", 0.4576, 0.1475, 0.7611]], "relaxed_in": "vdW-DF-cx", "starting_structure": "a measured one from the Crystallography Open Database", "before_relaxation": {"space_group": "Cm", "cell": {"a": 8.183, "b": 16.11, "c": 3.623, "beta": 101.36}, "sites": [["Ca", "4b", 0, 0.1138, 0], ["Ca", "4b", 0.124, 0.32, 0.3307], ["La", "2a", 0.3505, 0, 0.6651], ["B", "2a", 0.7419, 0, 0.3761], ["B", "4b", 0.3127, 0.1954, 0.7531], ["O", "2a", 0.1752, 0, 0.0811], ["O", "2a", 0.5707, 0, 0.2791], ["O", "4b", 0.1591, 0.1699, 0.5582], ["O", "4b", 0.3238, 0.2703, 0.9421], ["O", "4b", 0.3274, 0.4256, 0.4252], ["O", "4b", 0.454, 0.1478, 0.7587]]}}, "values": {"volume_Å3_per_atom": 12.81, "density_g_per_cm3": 3.54, "formation_energy_eV_per_atom": -3.093, "band_gap_eV": 4.46, "least_direct_gap_eV": 4.46, "magnetic_order": "none"}, "measured": ["Measured at an unlisted temperature: a = 8.183 Å, b = 16.110 Å, c = 3.623 Å and β = 101.36° (Zhurnal Neorganicheskoi Khimii 48, 5, 2003; COD 1510887). The relaxed volume is 1.6% smaller. In the measured cell, the relaxed fractional coordinates put every atom within 0.05 Å of its measured place."], "notes_on_the_results": {"notes": ["Relaxed Ca₄LaO(BO₃)₃: space group Cm, 18 atoms in the primitive cell, 12.81 Å³ per atom, 3.54 g/cm³", "Neighbours: Ca1 has 6 O at 2.29 to 2.41 Å [CaO₆ octahedron, angles 80 to 100°]. Ca2 has 8 O (6 at 2.32 to 2.58 and 2 at 2.94 to 2.96 Å). La has 6 O at 2.30 to 2.52 Å [LaO₆ octahedron, angles 74 to 105°; 2 more O at 3.11 Å]. B1 and B2 have 3 O at 1.38 to 1.39 Å. O1 has 2 Ca at 2.29 Å and 2 La at 2.30 and 2.32 Å. O2 has 1 B at 1.39 Å and 2 La at 2.43 and 2.52 Å. O3 and O5 have 1 B at 1.39 Å and 3 Ca at 2.32 to 2.52 Å. O4 has 1 B at 1.38 Å and 4 Ca (3 at 2.33 to 2.58 and 1 at 2.94 Å). O6 has 1 B at 1.39 Å, 2 Ca at 2.33 Å and 1 La at 2.51 Å. The shortest Ca–B distance is 2.75 Å, Ca–Ca 3.57 Å, La–La 3.61 Å and Ca–La 3.80 Å.", "Formation energy: −3.093 eV per atom, from fcc Ca (space group Fm-3m), double hcp La (space group P6_3/mmc), α-rhombohedral B (space group R-3m) and O₂ molecules.", "Magnetism: no moments survive from a start with parallel spins.", "Band gap (vdW-DF-cx): 4.46 eV, direct, at Γ."]}, "run_times": {"this_calculation": ["VASP, vdW-DF-cx single point, 2 runs (18 atoms): 65 s (20 k-points, spin-polarised, light settings) and 2.4 min (84 k-points) on 32 vCPUs (AMD EPYC).", "The learned potential PET-OMat, finite-difference Hessian to precondition DFT's relaxation (18 atoms): 16 s on 4 vCPUs (AMD EPYC).", "VASP, vdW-DF-cx relaxation (18 atoms, 20 k-points, 3 steps): 1.9 min on 32 vCPUs (AMD EPYC).", "VASP, vdW-DF-cx single point with band energies (18 atoms, 48 k-points, bands at 99 k-points): 3.4 min on 32 vCPUs (AMD EPYC).", "Together these used 4.7 vCPU-hours."]}}